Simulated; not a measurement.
{"formula": "Tb3Co11B4", "space_group": "P6/mmm", "property": "magnetic ground state among collinear orders", "method": {"name": "r²SCAN", "program": "our DFT code", "known_error": "On metals of V to Ni other than oxides and halides in our tests, it told rightly whether a magnet has a net moment or is an antiferromagnet in 82 of 96, made strong magnets' net moments 14% too large on average, and gave moments to 13 of 22 that have no magnetic order. Its competing phases and elements may have used one too. Put on one zero, their energies agreed within 0.13 meV per atom in nine of ten, but about one magnetic run in fifty ended in another state."}, "notes": ["The moments are spins alone, and a site's is that within a sphere whose radius is about 0.4 of its atom's shortest bond.", "A label such as Tb1 counts that element's sites, in the structure's order.", "Moments that are too large can reverse the polarisation's sign, as they do in iron.", "Tb is calculated as trivalent, with its 4f electrons held in the core, so their moment and levels are left out. Its PAW file is pslibrary's, regenerated with an added f projector that was set by agreement with VASP.", "r²SCAN puts the magnetic metals Cr, Fe and Co too low in energy beside many of their compounds, so one that has been made can seem unstable, most of all where that element is among its competing phases.", "In our tests r²SCAN made most magnetic metals' net moments too large, a few by over half. A weak moment can be several times too large, and even a large one may not be real."], "caution": "Some of these results are doubtful; see the notes after them.", "values": {"magnetic_order_without_4f_moments": "ferromagnetic", "kind_of_order_is_decided_in_this_method": false, "net_moment_without_4f_moments_μB_per_formula_unit": 10.32, "magnetisation_without_4f_moments_T": 0.57, "site_moments_without_4f_moments_μB": {"Tb1": -0.22, "Tb2": -0.12, "Co1": 1.95, "Co2": 0.09, "Co3": 1.34, "B": -0.03}, "list_of_orders": [{"order": "parallel spins with another filling of the orbitals", "energy_meV_per_magnetic_atom": -7.1}, {"order": "parallel spins", "energy_meV_per_magnetic_atom": 0}, {"order": "spins opposed in none of the Co1–Co3 pairs at 2.42 Å and 1/5 of the Co3–Co3 pairs at 5.82 Å", "energy_meV_per_magnetic_atom": 3.0}, {"order": "spins opposed in all of the Co1–Co3 pairs at 2.42 Å and none of the Co3–Co3 pairs at 5.82 Å (1.1 μB on Co)", "energy_meV_per_magnetic_atom": 214}]}, "structure": {"cell": {"a": 5.034, "c": 9.665}, "sites": [["Tb", "1a", 0, 0, 0], ["Tb", "2e", 0, 0, 0.3444], ["Co", "2c", "1/3", "2/3", 0], ["Co", "3g", 0.5, 0, 0.5], ["Co", "6i", 0.5, 0, 0.1999], ["B", "4h", "1/3", "2/3", 0.3519]], "relaxed_in": "r²SCAN", "starting_structure": "a calculated one from the Materials Project"}, "ground_state": {"method": "r²SCAN", "program": "our DFT code", "energy_above_hull_meV_per_atom": 41}, "notes_on_the_results": {"notes": ["By their coarse meshes of k-points, the list's energies can be several meV off.", "The polarisation is averaged over about 0.1 eV, and is negative since it favours the minority spin.", "The magnetic order is undecided, since the lowest states are too close to rank with confidence. One of them has opposed spins and no net moment, and the values are for another.", "This is the lowest state found from 26 collinear starts. The list's distances and energies, per magnetic atom, are from rougher runs with fewer k-points, on the structure relaxed from parallel spins. With the two compared states relaxed and with the full k-points, the best other state lies 2.5 meV per magnetic atom higher. The list leaves out further states, from +55 up. The atoms that count as magnetic here are 8/11 of the Co."]}}